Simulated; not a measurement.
{"fragment": "Cu(cyclo[CCH2CH2CHCHCH2CH2CH])", "formula": "CuC8H11", "face": "θ-CuAl₂(101)", "about": "Part of a network of reactions for the thermal atomic layer deposition of CuAl2 on itself. The slab was cut from the crystal at rev-vdW-DF2's lattice (a = 6.044, c = 4.870 Å), and is 6.3 Å thick, with its lowest 42% of atoms held and Al and Cu outermost. In rev-vdW-DF2 its surface energy is 20% above that of the lowest face that was tried, (001), at chemical potentials midway between those of the film's equilibria with its two neighbouring solids. In rev-vdW-DF2's tests of this slab with Cl, CO and an adatom, a finer k-mesh than the energies' moved an energy of adsorption by up to 0.03 eV (2.5%), a wider cell (where the site was the same) by 0.01 eV (1.1%), and more held layers by 0.11 eV (10.4%), where the percentages are of those energies' mean size. By rev-vdW-DF2's static energies this ending would take up more Al even at the film's Al-poor limit, so a lone fragment here binds to a face that would probably be partly covered. The film is taken to be this form of the crystal, though it may grow in another, or be amorphous.", "method": "Plane-wave PAW DFT. rev-vdW-DF2 made the structures and vibrations, from starts that learned potentials proposed, and r²SCAN+rVV10, optB88-vdW and RPBE are single points on those structures. optB88-vdW is close kin to rev-vdW-DF2, so their agreement shows little, and RPBE has no dispersion, so it binds large fragments too weakly. A star marks what is adsorbed. Each fragment is alone in its cell on a clean face, where a film that grows is crowded and rough. Energies are electronic, with no zero-point energy unless they say so. The slab is Al48Cu24, with its lowest 30 atoms held, in a cell of 1.41 nm² by 25 Å, with a dipole correction. Its k-mesh is 2×2 shifted for structures and 3×3 shifted for energies, which are extrapolated from a Gaussian smearing of 0.2 eV. Each energy had a search for lower electronic states. rev-vdW-DF2's also tested for a magnet, and the other methods have spin only where it found one. Free molecules and solids were relaxed in rev-vdW-DF2 too, in cells and meshes of their own, and each method has one cutoff for them and the slab. Atoms count as bonded within 1.22 times the sum of their covalent radii plus 0.1 Å, and hollows of different stacking aren't told apart. Wavenumbers are with the slab held still, so by the reduced mass the stretch of a bond to one of its atoms is too low, by up to about half where that atom is much the lighter.", "search": "The learned potential PET-MAD relaxed 112 starts, which were made by docking it at random sites. It then tried 96 changes to the lowest. Another learned potential relaxed 144 more starts. DFT relaxed 5 of the proposed structures.", "known_errors": ["Against 9 binding energies of H, O and small molecules on Ru, Rh and Ir, derived from measurements, the mean absolute error was 0.33 eV (29% of the mean size) in rev-vdW-DF2, 0.49 (43%) in r²SCAN+rVV10, 0.33 (29%) in optB88-vdW and 0.29 (25%) in RPBE. In rev-vdW-DF2, all of them were too strong. RPBE's error is mostly that of NH₃ and two alkanes, which it binds too weakly or not at all. In rev-vdW-DF2, 7 differences between them of over 0.2 eV (0.61 on average) were 25% off, and 100% had the right sign. So rev-vdW-DF2 missed our pass mark (0.2 eV and 25%, with differences under 50% off and 85% right in sign). Trends between faces are barely tested. No measured case had a halogen, a precursor or a large ligand, or was on Mo or a compound.", "In all 26 whole reactions that were checked against tabulated enthalpies (of metal halides, carbonyls and RuO₄), all four methods put the way from the gaseous precursor to the film too far uphill, by a mean 1.6 to 1.9 eV a molecule (47% to 57% of the mean size). Their spread doesn't show this error, and how it's shared among the steps is unknown.", "A random 75 early fragments were searched again, about three times as hard and from another seed. In rev-vdW-DF2 that found a state over 0.1 eV lower (3% of a mean formation energy) in 6 of them, by at most 0.8 eV. The larger ones among them had had about 50 to 65 starts on PET-MAD, where later ones have 112."], "formation_energy_eV": {"reaction": "Cu(solid) + 8 CH4(g) → Cu(cyclo[CCH2CH2CHCHCH2CH2CH])* + 10.5 H2(g)", "rev-vdW-DF2": 7.79, "r²SCAN+rVV10": 8.65, "optB88-vdW": 7.69, "RPBE": 9.91, "range": "2.22 eV, 26% of their mean size (0.96 eV without RPBE)", "signs": "agree"}, "in_rev-vdW-DF2": {"bonded": "Cu to 4 Al and 1 Cu; C to 1 Al", "bonds_to_the_slab_Å": {"Cu1–Al(s)": [2.52, 2.54, 2.61, 2.73], "Cu1–Cu(s)": [2.57], "C2–Al(s)": [2.02]}, "own_bonds_Å": {"Cu1–C2": 2.18, "Cu1–C3": 2.29, "C2–C3": 1.38, "C3–C5": 1.51, "C5–C8": 1.55, "C8–C11": 1.5, "C11–C13": 1.35, "C13–C15": 1.5, "C2–C18": 1.52, "C15–C18": 1.55}, "bader_charge_e": -1.17, "bader_charges_e": {"Cu1": -0.46, "C2": -0.69, "C3": -0.11, "C5": 0.05, "C8": 0.04, "C11": -0.06, "C13": -0.05, "C15": 0.05, "C18": 0.03}, "work_function_eV": {"clean": 4.6, "with_it": 3.94}, "d_band_centre_of_the_bonded_atoms_when_clean_eV": -3.3, "largest_move_of_a_slab_atom_Å": 0.14, "poses_and_their_eV_above_it_on_the_structures_mesh": [["Cu to 4 Al and 1 Cu; C to 1 Al", 0.0], ["Cu to 5 Al and 1 Cu; C to 1 Al", 0.01], ["Cu to 5 Al and 1 Cu; C to 1 Al", 0.08], ["Cu to 2 Al and 1 Cu; C to 1 Al", 0.17]], "structure_Å": "Cu1 0.00 0.00 0.63; C2 -1.29 -1.30 1.81; C3 -0.02 -1.65 2.21; H4 0.53 -2.35 1.57; C5 0.65 -1.40 3.55; H6 1.41 -2.18 3.70; H7 -0.08 -1.53 4.36; C8 1.36 -0.03 3.66; H9 1.71 0.10 4.70; H10 2.27 -0.07 3.03; C11 0.57 1.18 3.23; H12 1.19 2.01 2.88; C13 -0.76 1.37 3.26; H14 -1.13 2.33 2.87; C15 -1.79 0.41 3.77; H16 -1.41 -0.12 4.65; H17 -2.67 0.98 4.11; C18 -2.30 -0.61 2.71; H19 -2.87 -1.40 3.23; H20 -3.04 -0.10 2.07; Al(s) 0.37 0.07 -1.89; Al(s) -1.67 1.57 -0.61; Cu(s) 2.41 -0.02 -0.27; Al(s) -1.99 -1.75 -0.03; Al(s) 1.13 2.15 -0.04"}, "run_times": ["a search for a fragment's poses with the learned potential PET-MAD (92 atoms): 939 s on 16 vCPUs (Intel Xeon).", "relaxations with a learned potential, and not DFT (92 atoms): 33 s on one shared H100.", "rev-vdW-DF2 relaxation of a slab, 6 runs (72 to 92 atoms): 53 to 465 s each on 16 vCPUs (AMD EPYC, Intel Xeon).", "rev-vdW-DF2 single point on a slab, with a search for lower electronic states, 4 runs (72 to 92 atoms): 18 to 627 s each on 16 vCPUs (AMD EPYC, Intel Xeon).", "r²SCAN+rVV10 single point on a slab, with a search for lower electronic states, 2 runs (72 to 92 atoms): 193 to 322 s each on 16 vCPUs (Intel Xeon).", "optB88-vdW single point on a slab, with a search for lower electronic states, 2 runs (72 to 92 atoms): 32 to 49 s each on 16 vCPUs (AMD EPYC, Intel Xeon).", "RPBE single point on a slab, with a search for lower electronic states, 2 runs (72 to 92 atoms): 27 to 62 s each on 16 vCPUs (AMD EPYC, Intel Xeon).", "rev-vdW-DF2 force constants of an adsorbate by finite differences in the DFT code, 4 runs (92 atoms): 595 to 1,497 s each on 16 vCPUs (AMD EPYC, Intel Xeon)."]}